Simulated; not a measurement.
{"formula": "C38H38O2", "space_group": "P-1", "property": "refractive index and optical absorption", "method": {"name": "r²SCAN+rVV10 by independent particles, moved to HSE06's gap, without excitons, local fields, phonons or spin–orbit coupling", "program": "dft", "known_error": "In our tests on three crystals of molecules or rare-gas atoms the refractive index was 6 to 9% too high, partly because their relaxed cells are denser than the measured ones."}, "notes": ["Local fields, which are strong in a molecule or a molecular ion, would lower the index most along its bonds, and can halve the birefringence, though they hardly changed a carbonate's.", "The onsets rest on HSE06's gap, which is too narrow in such crystals, and leave out excitons, which lower a real edge and so take back much of that error, or reverse it. In our two tests, that gap lay 0.3 and 0.4 eV above the measured edge of absorption.", "Coordinates of k are in the reciprocal axes of the conventional cell."], "caution": "The crystal's structure or ground state is in some doubt; see the notes after the results.", "values": {"refractive_index_at_long_wavelengths": 1.93, "electronic_permittivity": 3.77, "refractive_index_at_589_nm": 2.07, "refractive_index_at_589_nm_by_polarisation": {"at 44° from b": 1.75, "at 40° from c": 1.98, "at 46° from b": 2.39}, "birefringence_at_long_wavelengths": 0.466, "birefringence_at_589_nm": 0.644, "abbe_number": null, "onset_of_direct_absorption_at_1_per_μm_eV": 1.98, "onset_above_band_gap_eV": 0.04, "onset_of_direct_absorption_at_10_per_μm_eV": 2.02, "direct_absorption_at_589_nm_per_μm": 6.8, "efficiency_of_an_ideal_solar_cell_0.5_μm_thick_by_direct_absorption_percent": 22.6}, "structure": {"cell": {"a": 5.397, "b": 8.008, "c": 15.642, "alpha": 92.94, "beta": 95.06, "gamma": 91.81}, "sites": [["C", "2i", 0.0099, 0.1411, 0.0605], ["C", "2i", 0.0078, 0.2845, 0.1222], ["C", "2i", 0.0303, 0.6191, 0.2221], ["C", "2i", 0.0356, 0.758, 0.2792], ["C", "2i", 0.0939, 0.2586, 0.4504], ["C", "2i", 0.1169, 0.7586, 0.6214], ["C", "2i", 0.164, 0.993, 0.9346], ["C", "2i", 0.1755, 0.1352, 0.9952], ["C", "2i", 0.208, 0.3513, 0.1709], ["C", "2i", 0.2083, 0.4966, 0.2306], ["C", "2i", 0.225, 0.778, 0.3455], ["C", "2i", 0.2527, 0.5959, 0.6228], ["C", "2i", 0.2945, 0.9051, 0.6086], ["C", "2i", 0.3274, 0.9928, 0.8681], ["C", "2i", 0.3512, 0.2675, 0.985], ["C", "2i", 0.3982, 0.5185, 0.299], ["C", "2i", 0.4071, 0.6595, 0.3556], ["C", "2i", 0.4995, 0.1198, 0.8625], ["C", "2i", 0.5116, 0.2588, 0.9221], ["H", "2i", 0.0201, 0.2854, 0.5124], ["H", "2i", 0.1043, 0.1491, 0.7298], ["H", "2i", 0.0375, 0.778, 0.6832], ["H", "2i", 0.1123, 0.3929, 0.8314], ["H", "2i", 0.1735, 0.6644, 0.869], ["H", "2i", 0.1243, 0.4894, 0.6286], ["H", "2i", 0.1947, 0.1429, 0.4549], ["H", "2i", 0.2265, 0.3595, 0.4395], ["H", "2i", 0.1978, 0.0227, 0.6069], ["H", "2i", 0.2343, 0.8876, 0.3895], ["H", "2i", 0.3121, 0.8898, 0.82], ["H", "2i", 0.3843, 0.291, 0.1676], ["H", "2i", 0.3426, 0.5769, 0.5628], ["H", "2i", 0.3572, 0.3772, 0.0285], ["H", "2i", 0.377, 0.886, 0.5475], ["H", "2i", 0.3527, 0.6404, 0.0831], ["H", "2i", 0.3756, 0.8845, 0.1881], ["H", "2i", 0.4456, 0.9181, 0.66], ["H", "2i", 0.4447, 0.3219, 0.5931], ["O", "2i", 0.438, 0.606, 0.6941]], "relaxed_in": "r²SCAN+rVV10", "starting_structure": "a measured one from the Crystallography Open Database"}, "ground_state": {"method": "r²SCAN+rVV10", "program": "dft", "energy_above_hull_meV_per_atom": 149, "magnetic_order": "none"}, "notes_on_the_results": {"notes": ["Every transition is moved up by 0.49 eV, which makes the least direct gap 1.98 eV, as in HSE06. The band gap in HSE06 is 1.94 eV, and without phonons nothing is absorbed between the two.", "The transition across r²SCAN+rVV10's least direct gap, at the zone-boundary point k = (−0.5, 0.5, 0.5), is weak: its Kane energy 2|p|²/m is 0.50 eV, as a mean over polarisations. The first transition at that point whose mean Kane energy is 1 eV or more lies 1.69 eV higher. But absorption is strong just above that gap, so the transition across the least direct gap doesn't describe the edge.", "Some polarisation reaches 1 per μm at 1.98 eV, and at 3.75 eV all of them do, a spread of 1.76 eV. The first polarisation lies at 43° from b and the last at 33° from c, 64° apart.", "Up to 9 eV, the mean ε₂, smoothed by 0.1 eV, has 6 peaks, of which the lowest in energy and the most prominent are 1.6 at 2.1 eV, 2.0 at 2.6 eV, 4.4 at 3.9 eV and 2.9 at 5.9 eV.", "Light of 589 nm lies above the direct gap, so the index there is the real part of a complex one, which we haven't tested and which can change fast with the wavelength. The mean index doesn't rise from 656 nm to 486, where it is 2.23 and 2.16, so it has no Abbe number.", "The mean indices, the absorption, its onsets and the efficiency are from n and k averaged over the three principal polarisations, whose permittivities are the eigenvalues of the complex tensor. The electronic permittivity is the mean of those eigenvalues in the static limit, and so needn't be the mean index squared. At 589 nm the three polarisations have indices of 1.76, 2.04 and 2.40, and coefficients 4πk/λ of 0.09, 0.41 and 20 per μm. The principal polarisations aren't all linear here, so their indices differ from those of linear ones, which give the birefringence. The onsets that are given for single polarisations are for linear ones, which needn't be these. Where the polarisations differ much, a real film or powder can be far from their mean, depending on its grains' size and orientation.", "Sunlight (AM1.5G) offers 15.9 mA/cm² above the band gap of 1.94 eV, of which a film 500 nm thick on a mirror, with no reflection at its front, absorbs 15.0. With only the radiative loss of a perfect absorber with that gap, a film's efficiency would be 22.6%.", "The remaining notes are on the crystal's structure and ground state.", "Its volume ends 8% smaller than in the measured structure from which it began. The calculation leaves out thermal and zero-point expansion.", "In our tests on crystals of molecules, so narrow a gap in r²SCAN+rVV10 was typically 25 to 40% narrower than HSE06's, which may itself be too narrow."]}, "run_times": {"this_property": ["HSE06 single point with band energies (78 atoms, 18 k-points, bands at 6 k-points): 55 s on 32 vCPUs (Intel Xeon).", "r²SCAN+rVV10 single point with independent-particle optics (78 atoms, 30 k-points, 274 bands, k·p interpolation between the k-points): 95 s on 16 vCPUs (Intel Xeon).", "r²SCAN+rVV10 single point with independent-particle optics (78 atoms, 30 k-points, 1 k-point for the optics, 91 empty bands): 57 s on 16 vCPUs (Intel Xeon).", "Together these used 70 vCPU-minutes."]}}